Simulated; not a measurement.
{"formula": "BiIn2TeO8", "space_group": "Cmmm", "property": "relaxed structure and formation energy", "method": {"name": "r²SCAN", "program": "dft", "known_error": "On oxides and halides in our tests, it missed measured formation enthalpies by 0.07 eV per atom and volumes by 1% on average. Its competing phases and elements may have used any of our builds. Put on one zero, their energies agreed within 0.13 meV per atom in nine of ten, but about one magnetic run in fifty ended in another state."}, "notes": ["A learned potential took the relaxation's first steps, and DFT finished it. No distortion of lower symmetry was looked for, except any that an order of spins or orbitals brings, so the crystal may be unstable against one.", "The values with spin–orbit coupling rest on a further run, with no atom moved. All the others leave it out. In our tests on four compounds of Pb, formation energies lay 0.12 eV per atom below measured enthalpies on average without the coupling, and 0.03 below with it.", "The hull is built from a list of measured and predicted phases of these elements, in the same method. Most of those were relaxed by a learned potential and then loosely by DFT, which in a few left the potential's cell as it was.", "Without spin–orbit coupling, which lowers free atoms of Tl, Pb, Bi and Po, the cohesive energy is too high.", "The states at the Fermi level are averaged over about 0.1 eV.", "A label such as O1 counts that element's sites, in the structure's order.", "Our list of phases has no other structure of this formula, so none was compared.", "By the formula's charges, its Bi or Te has a partly filled s shell, so in the real crystal those ions may split into two valences and open a gap. In our tests BaBiO₃, SrBiO₃ and BiO₂ were metals with one Bi site, but had gaps in lower forms with two."], "values": {"formation_energy_eV_per_atom": -1.389, "energy_above_hull_meV_per_atom": 73, "cohesive_energy_eV_per_atom": 4.06, "band_gap_eV": 0.0, "states_at_fermi_level_per_eV_per_atom": 0.11, "unenhanced_sommerfeld_coefficient_mJ_per_K2_per_mol_of_atoms": 0.26, "density_g_per_cm3": 7.33, "volume_Å3_per_atom": 13.1, "magnetic_order": "none", "formation_energy_with_spin_orbit_eV_per_atom": -1.34, "band_gap_with_spin_orbit_eV": 0.0, "states_at_fermi_level_with_spin_orbit_per_eV_per_atom": 0.11, "dimensions_of_bonding": 3, "is_polar": false, "nearest_neighbours_Å": {"Te–O": 1.94, "Bi–O": 2.13, "In–O": 2.14}, "neighbours": {"Bi": "6 O (2 at 2.13 and 4 at 2.30 Å) [BiO₆ octahedron, angles 68 to 112°]", "In": "6 O (2 at 2.14, 2 at 2.16 and 2 at 2.19 Å) [InO₆ octahedron, angles 71 to 103°]", "Te": "6 O at 1.94 Å [TeO₆ octahedron, angles 83 to 97°]", "O1": "1 Bi at 2.13 Å and 2 In at 2.14 Å", "O2": "1 Te at 1.94 Å and 2 In at 2.16 Å", "O3": "1 Te at 1.94 Å, 1 In at 2.19 Å and 1 Bi at 2.30 Å"}, "shortest_distances_of_other_pairs_Å": {"In–In": 3.23, "Bi–In": 3.8}, "lowest_mixture_of_other_formulas": [{"formula": "In2TeO6", "space_group": "P321", "share_of_atoms": 0.667, "formation_energy_eV_per_atom": -1.581, "structure_is_from": "the Materials Project"}, {"formula": "Bi3InO7", "space_group": "Ima2", "share_of_atoms": 0.204, "formation_energy_eV_per_atom": -1.325, "structure_is_from": "our own calculations"}, {"formula": "Bi6Te2O15", "space_group": "Pnma", "share_of_atoms": 0.106, "formation_energy_eV_per_atom": -1.293}, {"formula": "O2", "space_group": "C2/m", "share_of_atoms": 0.023, "formation_energy_eV_per_atom": -0.028, "structure_is_from": "the Materials Project"}], "energy_above_that_mixture_meV_per_atom": 73}, "structure": {"cell": {"a": 6.752, "b": 6.946, "c": 6.703}, "sites": [["Bi", "2a", 0, 0, 0], ["In", "4l", 0, 0.5, 0.2591], ["Te", "2d", 0, 0, 0.5], ["O", "4g", 0.315, 0, 0], ["O", "4h", 0.2867, 0, 0.5], ["O", "8n", 0, 0.1863, 0.2836]], "relaxed_in": "r²SCAN", "before_relaxation": {"source": "a calculated one from the Alexandria database", "space_group": "Cmmm", "cell": {"a": 6.846, "b": 7.07, "c": 6.769}, "sites": [["Bi", "2a", 0, 0, 0], ["In", "4l", 0, 0.5, 0.2589], ["Te", "2d", 0, 0, 0.5], ["O", "4g", 0.3159, 0, 0], ["O", "4h", 0.2876, 0, 0.5], ["O", "8n", 0, 0.1855, 0.2824]]}}, "notes_on_the_results": {"notes": ["Through its 6 O, Bi shares edges with 2 Te, and corners with 8 In. Through its 6 O, In shares edges with 2 In, and corners with 4 Bi and 4 Te. Through its 6 O, Te shares edges with 2 Bi, and corners with 8 In.", "The formation energy is relative to rhombohedral Bi, tetragonal In, trigonal Te and O₂ molecules.", "No moments survive from a start with parallel spins.", "Its Fermi level lies about 0.8 eV below a gap of about 1.2 eV, with 1 hole between them for every 12 atoms."]}, "run_times": {"relaxation_and_ground_state": ["The learned potential PET-MAD, first guess at the structure, which DFT may not use (12 atoms): 15 s on 4 vCPUs (AMD EPYC).", "r²SCAN single point, 4 runs (12 atoms): from 8 s (108 k-points, light settings) to 21 s (576 k-points) on 4 vCPUs (AMD EPYC), summing to 53 s.", "r²SCAN relaxation (12 atoms, 256 k-points, 5 steps): 9 s on 16 vCPUs (AMD EPYC).", "r²SCAN single point with band energies (12 atoms, 256 k-points, bands at 244 k-points): 9 s on 16 vCPUs (AMD EPYC).", "r²SCAN single point with density of states (12 atoms, 108 k-points, 864-point k-mesh for the density of states): 14 s on 16 vCPUs (AMD EPYC).", "r²SCAN+SOC single point with density of states (12 atoms, 108 k-points, 864-point k-mesh for the density of states): 23 s on 16 vCPUs (AMD EPYC).", "Together these used 19 vCPU-minutes."]}}